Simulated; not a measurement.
{"material": "Cmcm CrB(010) on P-62m TaN(11-20)", "family": "joints between two conductors", "design": {"substrate": "TaN", "film": "CrB", "fit": 1}, "method": "One abrupt interface between two stoichiometric slabs in vacuum, at 0 K, with the film strained to the substrate. Indices are on the axes of each space group's standard setting. Each crystal was relaxed beforehand in r²SCAN+rVV10 in VASP. The learned potential PET-MAD ranked its faces and endings, and with D3 chose the arrangement, and but for magnetic metals and some other magnets set the film's thinning and inner displacements and each slab's far face, which DFT holds as they are. r²SCAN+rVV10 in our DFT code (PAW, 480 eV, dipole correction) relaxed up to 6 Å on each side of the interface, and the same atoms of each slab alone, for up to three pairs of endings. The values are those of the pair with the highest work of separation less the cost of its two cuts, which is the potential's less what the bare slabs gain in DFT. That pair's bare substrate is then looked up in a table, made once beforehand, of the slabs that this library's calculations relaxed for the same cut of that face. The lowest in the same cell and on the same k-mesh is taken, unless one on another mesh, or in a smaller cell that tiles this one, is clearly lower. Any with more paired anions is passed over. The table's slab is run as it stands, in this cell and on this k-mesh, and here it's 0.43 J/m² lower than the search's own. So the work of separation, the substrate's bare levels and the contact potential are that slab's. The bare film is the search's own, and may not be its lowest.", "check_against_measurements": {"summary": "The works were compared with published values for 30 pairs. The 6 pairs of solid elements, whose values rest on estimated surface energies, were 0.27 J/m² off (root mean square), but the 24 of a metal on a carbide, nitride or boride, mostly measured as liquid drops and then raised by 28% (the median by which the solid metals' calculated surface energies exceed their liquids' measured surface tensions), were 1.3 J/m² too high on average, and their differences hardly beat predicting none (1.15 against 1.26 J/m²). The work functions of 41 faces, nearly all of elements, were 0.31 eV off, and 0.11 eV too low on average. Works between other compounds, and the distance, are unchecked. About a fifth of the library was added after this comparison: most of its magnets, ordered alloys and semimetals, every crystal of over 24 atoms, and those with Pr, Nd or a noble gas.", "properties": {"work of separation": {"bar": "missed, with an error in a change of 1.18 J/m², against a bar of 0.45 and 1.44 for predicting no change", "least_change_taken_as_resolved": "1.45 J/m²"}, "contact potential": {"bar": "missed, with an error in a change of 0.41 eV, against a bar of 0.30 and 0.82 for predicting no change", "least_change_taken_as_resolved": "0.45 eV"}}}, "warnings": ["Nothing tests how far the two crystals would react in time, or whether this interface could be grown. Other faces, endings or oxygen contents can give very different values."], "caution": "Some of these results are doubtful; see the notes after them.", "substrate": {"formula": "TaN", "space_group": "P-62m", "lattice_lengths_A": [5.193, 5.193, 2.905], "face": "(11-20)", "cells_in_the_ending": 1, "outer_planes_before_relaxing": "N₂, N at 0.5 Å, Ta₃ at 1.0 Å, N₂ at 2.6 Å", "on_the_relaxed_bare_face": "each element's outermost atom lies at a depth of 0.0 Å for N and 0.6 Å for Ta", "bare_work_function_eV": 5.08}, "film": {"formula": "CrB", "space_group": "Cmcm", "lattice_lengths_A": [2.905, 7.79, 2.899], "face": "(010)", "cells_in_the_ending": 1, "outer_planes_before_relaxing": "Cr, B at 0.6 Å, B at 1.6 Å, Cr at 2.3 Å", "on_the_relaxed_bare_face": "each element's outermost atom lies at a depth of 0.0 Å for Cr and 0.4 Å for B", "note": "The lattice lengths are the unstrained crystal's, and the bare levels the strained film's.", "bare_work_function_eV": 4.16}, "fit": "3 cells of CrB(010) on 1 of TaN(11-20), with [001] along [0001], in 26.1 Å² and 66 atoms; the film is strained by +3.2% and +0.2% in the plane and −0.7% along its normal", "values": {"work_of_separation_J_per_m2": null, "shortest_distance_across_A": 2.05, "contact_potential_eV": -0.92}, "standard_errors": {}, "definitions": {"work_of_separation_J_per_m2": "The energy to part the interface into two relaxed slabs, with the film still strained.", "shortest_distance_across_A": "The shortest distance between an atom of the substrate and one of the film.", "contact_potential_eV": "The film's work function less the substrate's, on the bare faces that join."}, "search": ["TaN ends, before relaxing and in one cell of its face, in N₂, N at 0.5 Å, Ta₃ at 1.0 Å, N₂ at 2.6 Å", "CrB ends, before relaxing and in one cell of its face, in Cr, B at 0.6 Å, B at 1.6 Å, Cr at 2.3 Å"], "other_endings": [], "bonding": "shortest distance across 2.05 Å (Cr–N, the film's atom first); contacts within 1.17 times their covalent radii and 0.7 Å of both atoms' shortest: Cr–N 23.0 per nm² at 2.05–2.22 Å, Cr–Ta 7.7 per nm² at 2.83 Å", "structure": {"cell_A": [[2.905, 0.0, 0.0], [0.0, 8.994, 0.0], [0.0, 0.0, 35.84]], "symbols": "Ta Ta Ta N N N Ta Ta Ta N N N Ta Ta Ta N N N Ta Ta Ta N N N Ta Ta Ta N N N Cr B B Cr Cr B B Cr Cr B B Cr Cr B B Cr Cr B B Cr Cr B B Cr Cr B B Cr Cr B B Cr Cr B B Cr", "substrate_atoms": 30, "positions_from_the_learned_potential_A": [[0.0, 0.01, 6.52], [1.45, 6.02, 6.87], [1.45, 3.0, 6.87], [0.0, 4.51, 6.77], [2.9, 7.41, 7.71], [0.0, 1.61, 7.71], [2.9, 4.5, 9.15], [1.46, 1.49, 9.31], [1.45, 7.51, 9.31], [0.0, 0.0, 9.88], [0.0, 2.79, 10.26], [0.0, 6.21, 10.26], [0.0, 0.0, 11.87], [1.45, 6.0, 11.87], [1.45, 3.0, 11.87], [0.0, 4.5, 12.43], [0.0, 7.23, 12.89], [0.0, 1.77, 12.89], [2.9, 4.49, 14.47], [1.45, 1.49, 14.47], [1.45, 7.49, 14.48], [2.9, 8.99, 15.06], [2.9, 2.75, 15.49], [0.0, 6.23, 15.48], [2.9, 8.98, 17.11], [1.45, 5.99, 17.07], [1.45, 2.99, 17.08], [2.9, 4.49, 17.82], [2.9, 7.2, 18.0], [2.9, 1.77, 18.0], [2.9, 7.48, 29.32], [1.45, 8.98, 28.91], [2.9, 8.98, 27.83], [1.45, 1.49, 27.21], [2.9, 8.98, 25.59], [1.45, 1.49, 24.99], [2.9, 1.49, 23.97], [1.45, 8.98, 23.37], [2.9, 7.5, 21.75], [1.45, 8.98, 21.11], [2.9, 8.98, 20.16], [1.45, 1.53, 19.44], [2.9, 4.48, 29.32], [1.45, 5.98, 28.91], [2.9, 5.98, 27.83], [1.45, 7.49, 27.21], [2.9, 5.98, 25.59], [1.45, 7.48, 24.99], [2.9, 7.48, 23.97], [1.45, 5.99, 23.38], [2.9, 4.49, 21.77], [1.45, 5.98, 21.16], [2.9, 5.96, 20.21], [1.45, 7.43, 19.44], [2.9, 1.49, 29.32], [1.45, 2.98, 28.91], [2.9, 2.99, 27.83], [1.45, 4.49, 27.21], [2.9, 2.99, 25.59], [1.45, 4.49, 24.99], [2.9, 4.49, 23.97], [1.45, 2.98, 23.38], [2.9, 1.47, 21.75], [1.45, 2.99, 21.16], [2.9, 3.01, 20.21], [1.45, 4.49, 19.46]], "relaxed_positions_A": [[0.0, 0.01, 6.52], [1.45, 6.02, 6.87], [1.45, 3.0, 6.87], [0.0, 4.51, 6.77], [2.9, 7.41, 7.71], [0.0, 1.61, 7.71], [2.9, 4.5, 9.15], [1.46, 1.49, 9.31], [1.45, 7.51, 9.31], [0.0, 0.0, 9.88], [0.0, 2.79, 10.26], [0.0, 6.21, 10.26], [0.0, 0.0, 11.87], [1.45, 6.0, 11.87], [1.45, 3.0, 11.87], [0.0, 4.5, 12.43], [0.0, 7.23, 12.89], [0.0, 1.77, 12.89], [2.9, 4.5, 14.46], [1.45, 1.5, 14.47], [1.45, 7.49, 14.47], [2.9, 8.99, 15.03], [2.9, 2.74, 15.48], [-0.0, 6.25, 15.48], [2.9, 8.99, 17.08], [1.45, 6.0, 17.07], [1.45, 2.99, 17.07], [2.9, 4.49, 17.78], [2.9, 7.22, 18.01], [2.9, 1.77, 18.01], [2.9, 7.49, 29.35], [1.45, 8.99, 28.94], [2.9, 8.99, 27.86], [1.45, 1.5, 27.23], [2.9, 8.99, 25.62], [1.45, 1.49, 25.02], [2.9, 1.49, 24.0], [1.45, 8.99, 23.39], [2.9, 7.5, 21.77], [1.45, 8.99, 21.1], [2.9, 8.99, 20.15], [1.45, 1.55, 19.45], [2.9, 4.49, 29.35], [1.45, 5.99, 28.94], [2.9, 5.99, 27.86], [1.45, 7.49, 27.23], [2.9, 5.99, 25.62], [1.45, 7.49, 25.02], [2.9, 7.49, 24.0], [1.45, 6.0, 23.4], [2.9, 4.49, 21.78], [1.45, 5.98, 21.15], [2.9, 5.96, 20.21], [1.45, 7.43, 19.45], [2.9, 1.49, 29.35], [1.45, 2.99, 28.94], [2.9, 2.99, 27.86], [1.45, 4.49, 27.23], [2.9, 2.99, 25.62], [1.45, 4.49, 25.02], [2.9, 4.49, 24.0], [1.45, 2.99, 23.4], [2.9, 1.48, 21.77], [1.45, 3.0, 21.15], [2.9, 3.02, 20.21], [1.45, 4.49, 19.46]], "largest_force_eV_per_A": 0.041}, "notes_on_the_results": {"warnings": ["Alone, the slab of TaN has rearranged, moving an atom of Ta by 1.5 Å. Its bare levels are that slab's, and the work is measured against it.", "The method joins the film to the table's slab again only where under 0.5 J/m² of work is left, so this joined cell is the search's own, and may not be the lowest. A lower one would have a higher work, and could have another line-up and dipole.", "The comparison with measurements had each search's own bare slabs and joined cell, so it doesn't test a work that is found this way."], "why_null": "Values of work_of_separation_J_per_m2 that aren't known to be sound are left out."}, "run_times": ["structure search with the learned potential PET-MAD and D3 (66 atoms): 145 s on 16 vCPUs (AMD EPYC).", "r²SCAN+rVV10 relaxation of a slab in our DFT code, 3 runs (30 to 66 atoms): 57 to 112 s each on 16 vCPUs (AMD EPYC, Intel Xeon).", "r²SCAN+rVV10 single point of a slab in our DFT code, 3 runs (30 to 66 atoms): 59 to 266 s each on 16 vCPUs (Intel Xeon).", "r²SCAN+rVV10 single point of the table's slab in our DFT code (30 atoms): 24 s on 16 vCPUs (AMD EPYC)."]}